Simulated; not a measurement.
{"formula": "RuSbAs", "space_group": "Pmn2_1", "property": "lattice thermal conductivity", "of": {"temperature_K": 600}, "method": {"name": "the phonons' Boltzmann equation with three-phonon, four-phonon and isotope scattering, and wave-like tunnelling between branches, on forces from r²SCAN", "program": "The DFT code, phono3py 4.13 and FourPhonon 1.3, with our own scripts for the force constants", "known_error": "In our test of r²SCAN near 300 K on 44 crystals that are bonded in three dimensions, it lay typically 13% above single crystals' measured values and 50% above polycrystals', and one in ten was off by a factor of 2."}, "notes": ["Sb and As are ordered here on sites with like surroundings, over which a real sample may mix them at random. The conductivity is the ordered model's. Scattering by disorder is left out, so the disordered alloy's may be several times lower, above all where it mixes unlike masses.", "The conductivity is a mean over directions, for the perfect lattice as it is at 0 K, whether or not that survives to this temperature.", "The force constants were fitted to the forces in 244 randomly displaced supercells, with Born charges found by perturbation theory with r²SCAN.", "The strongest bonds set the cubic forces' share, which says little of a loosely held atom.", "The carriers' medians are weighted by the heat that each mode carries, and that of the free path needn't be the product of the other two. These medians follow whichever modes still carry the heat, so more scattering can raise them.", "Branches are counted from the lowest at each wavevector.", "The phonons' mesh has 2,079 wavevectors, and a listed mode's share of the heat is that of all its equivalent wavevectors together. The modes nearest Γ also stand for the longer waves that the mesh misses, so their shares, and those of the lowest frequencies, depend on the mesh.", "Tunnelling between branches is in the conductivity, and is left out of the shares of the heat and of the medians.", "The grains' walls are taken to scatter every phonon. The values by axis within one grain include tunnelling.", "Wavevectors q are in the reciprocal axes of the conventional cell.", "The values leave out spin–orbit coupling."], "caution": "The crystal's structure or ground state is in some doubt; see the notes after the results.", "structure": {"cell": {"a": 3.117, "b": 5.703, "c": 6.463}, "sites": [["Ru", "2a", 0, 0.2298, 0], ["Sb", "2a", 0, 0.4205, 0.369], ["As", "2a", 0, 0.066, 0.6432]], "relaxed_in": "r²SCAN", "starting_structure": "a calculated one from the Open Quantum Materials Database"}, "values": {"conductivity_W_per_m_K": 11, "conductivity_by_axis_W_per_m_K": {"a": 13, "b": 10, "c": 11}, "isotopically_pure_conductivity_W_per_m_K": 12, "conductivity_in_100_nm_grains_W_per_m_K": 8.1, "conductivity_by_axis_within_one_100_nm_grain_W_per_m_K": {"a": 9.4, "b": 7.0, "c": 7.8}, "frequency_below_which_heat_is_carried_in_100_nm_grains_cm-1": {"50%": 105, "90%": 186}, "percent_of_heat_by_the_lowest_three_branches_in_100_nm_grains": 55, "lattice_thermal_diffusivity_mm2_per_s": 5.4, "isochoric_heat_capacity_MJ_per_m3_K": 2.13, "heat_carriers": {"median_free_path_nm": 26, "median_speed_km_per_s": 2.5, "median_lifetime_ps": 11, "percent_of_heat_capacity_that_carries_half_the_heat": 3.5}, "frequency_below_which_heat_is_carried_cm-1": {"50%": 89, "90%": 179}, "percent_of_heat_by_frequency_cm-1": {"0 to 20": 3, "20 to 40": 13, "40 to 60": 13, "60 to 80": 14, "80 to 100": 14, "100 to 120": 9, "120 to 140": 8, "140 to 160": 9, "160 to 180": 8, "180 to 200": 6, "over 200": 4}, "percent_of_heat_by_branch": {"1": 23, "2": 18, "3": 24, "4": 7, "5": 4, "6": 3, "7 to 18": 21}, "modes_that_carry_the_most_heat": [{"branch": 3, "at": "q = (0, 1/11, 0)", "equivalent_wavevectors": 2, "frequency_cm-1": 30, "speed_km_per_s": 5.6, "lifetime_ps": 91, "percent_of_heat": 1.6}, {"branch": 3, "at": "q = (1/21, 1/11, 1/9)", "equivalent_wavevectors": 8, "frequency_cm-1": 53, "speed_km_per_s": 5.5, "lifetime_ps": 24, "percent_of_heat": 1.3}, {"branch": 1, "at": "q = (0, 0, 1/9)", "equivalent_wavevectors": 2, "frequency_cm-1": 15, "speed_km_per_s": 2.7, "lifetime_ps": 270, "percent_of_heat": 1.2}, {"branch": 3, "at": "q = (1/21, 0, 1/9)", "equivalent_wavevectors": 4, "frequency_cm-1": 40, "speed_km_per_s": 5.4, "lifetime_ps": 39, "percent_of_heat": 1.1}, {"branch": 1, "at": "q = (1/21, 0, 0)", "equivalent_wavevectors": 2, "frequency_cm-1": 12, "speed_km_per_s": 2.7, "lifetime_ps": 280, "percent_of_heat": 1.1}, {"branch": 1, "at": "q = (1/21, 1/11, 1/9)", "equivalent_wavevectors": 8, "frequency_cm-1": 28, "speed_km_per_s": 3.0, "lifetime_ps": 59, "percent_of_heat": 1.0}, {"branch": 3, "at": "q = (1/21, 1/11, 0)", "equivalent_wavevectors": 4, "frequency_cm-1": 42, "speed_km_per_s": 5.6, "lifetime_ps": 31, "percent_of_heat": 0.9}, {"branch": 3, "at": "q = (1/21, 0, 0)", "equivalent_wavevectors": 2, "frequency_cm-1": 27, "speed_km_per_s": 5.1, "lifetime_ps": 65, "percent_of_heat": 0.9}], "heat_capacity_weighted_anharmonic_linewidth_percent_of_frequency": 0.66, "cubic_forces_at_classical_thermal_displacements_percent_of_harmonic": 18, "four_phonon_percent_of_heat_carrying_phonons_scattering": 9, "tunnelling_percent_of_conductivity": 1}, "ground_state": {"method": "r²SCAN", "program": "dft", "energy_above_hull_meV_per_atom": 23, "magnetic_order": "none"}, "notes_on_the_results": {"notes": ["The conductivity would be 14% higher without four-phonon scattering, and 4% lower in the relaxation-time approximation.", "Our own correction for the longest sound waves, which phono3py's mesh samples poorly, gives 7% of the conductivity.", "By the fitted force constants, the lowest optical mode at Γ is 98 cm⁻¹, moving the atoms mostly along a, with 95% of its kinetic energy on Sb; and the lowest mode of the waves that double the cell, at q = (0, 0, 1/2), is 67 cm⁻¹, moving the atoms mostly along a, with 58% of its kinetic energy on Sb, 23% on Ru and 19% on As. A mode can be low because its atoms are heavy, so these shares needn't show which atom is held most loosely.", "A separate calculation of its harmonic spectrum, by frozen waves, found no imaginary mode at its own wavevectors.", "The remaining notes are on the crystal's structure and ground state.", "In r²SCAN, a gap as narrow as this crystal's is often half the real one, or less."]}, "run_times": {"this_property": ["Drawing of randomly displaced supercells: 1 s on 4 vCPUs (AMD EPYC).", "r²SCAN single point, 204 runs: from 6 s (24 atoms, 32 k-points) to 55 s (30 atoms, 36 k-points) on 16 vCPUs, summing to 76 min.", "r²SCAN single point, 44 runs (18 atoms, 48 k-points): 30 to 75 s each on 4 vCPUs (Intel Xeon), summing to 36 min.", "r²SCAN DFPT permittivity and Born charges with their ground state (6 atoms, 200 k-points, further k-points of its own for the field's response): 29 s on 16 vCPUs (Intel Xeon).", "phono3py and FourPhonon, phonon Boltzmann transport with three-phonon scattering and randomly sampled four-phonon processes, after a fit of force constants to given forces (6 atoms, 2,079 three-phonon q-points): 4.3 min on 16 vCPUs (AMD EPYC).", "Together these used 24 vCPU-hours."]}}